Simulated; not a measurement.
{"material": "amorphous Sn₀.₉Si₀.₁O₂ on 4H-SiC", "family": "amorphous insulators on GaN and silicon carbide", "design": {"channel": "4H-SiC", "host": "Sn", "guest": "Si", "share": 0.1, "nitrogen": 0}, "what": "band alignment of amorphous Sn₀.₉Si₀.₁O₂ on 4H-SiC(0001)", "method": "The line-up is the mean of 10 stacks in r²SCAN, and the insulator's edges are the median of 6 vibrating cells in dielectric-dependent PBE0. All were quenched with the learned potential PET-MAD. The channel's edges are HSE06's, with spin–orbit coupling. The code is our DFT code, but for the channel's lattice and spin–orbit shift and the permittivity, which are VASP's. The interfaces are abrupt, with no interlayer. A stack has a gap if r²SCAN gives it over 0.3 eV at its one k-point. The others are averaged in, and the barriers are unsound if they are the majority. The optical permittivity is from r²SCAN in VASP.", "check_against_measurements": {"summary": "Barriers for holes were compared with 18 photoemission values from three groups, mostly of simple oxides on GaN. A change of insulator within one group's values was 0.63 eV off, against 1.03 eV for predicting no change, but among the metal oxides alone it was hardly better than predicting no change. Barriers for electrons failed the same check (1.6 eV off, no better than no change), and oxynitrides, the interface's own dipole and the other properties are unchecked.", "properties": {"barrier for holes": {"bar": "missed, with an error in a change of 0.63 eV, where 0.5 was allowed and predicting no change gives 1.03", "least_change_taken_as_resolved": "0.65 eV"}}, "failed": {"barrier for electrons": "an error in a change of 1.63 eV, against a bar of 0.50 and 1.60 for predicting no change"}}, "known_limit": "Against 12 measured cases on GaN and SiC, ten of this method's conduction edges were within about 0.8 eV, as often high as low. MgO's was about 3 eV too low, and that of an oxide of Al and Ti 1.5 eV too high. So a change in the barrier for electrons between insulators was no better than predicting none.", "caveats": ["By our own rule, a cell is partly crystallised if its cations' strongest Bragg peak is over half a perfect crystal's. Glassy ones have 0.15 to 0.4 of it, and some lie between.", "The hybrid's gaps of these glasses can miss those of real films by about 2 eV either way. Silica's is 9.9 eV against a measured 8.9 (Afanas'ev and Stesmans, 2000), and MgO's barriers on GaN are 2.3 eV for holes and 0.1 for electrons, against a measured 1.2 and 2.8 (Supardan and colleagues, 2019)."], "percent_of_stacks_with_a_gap": 70.0, "channel_gap_ev": 3.137, "values": {"electron_barrier_ev": -1.979, "hole_barrier_ev": 2.313, "insulator_gap_ev": 3.471, "density_g_cm3": 5.418, "optical_permittivity": 3.654}, "standard_errors_of_sampling": {"electron_barrier_ev": 0.108, "hole_barrier_ev": 0.133, "insulator_gap_ev": 0.079, "density_g_cm3": 0.061, "optical_permittivity": 0.023}, "partly_crystallised_but_counted_with_the_rest": {"stacks": "0 of 10", "cells_of_the_glass": "0 of 6"}, "definitions": "The barrier for holes is the channel's valence edge less the insulator's, and that for electrons is the insulator's conduction edge less the channel's. By our own rule, the glass's valence edge passes over one filled level for every 20 anions, which in oxides usually puts it 0.2 to 0.7 eV under the highest, and with nitrogen can put it further. Its conduction edge passes over up to as many empty levels that are spread over fewer than ten atoms.", "run_times": ["r²SCAN and HSE06 on the channel's crystal in our DFT code (8 atoms): 8 s on 16 vCPUs (Intel Xeon).", "melt, quench and vibrations of the glass with PET-MAD, 6 runs (111 atoms): 1,186 to 2,713 s each on 4 vCPUs (AMD EPYC, Intel Xeon).", "r²SCAN relaxation of the glass in our DFT code, 6 runs (111 atoms): 157 to 743 s each on 16 vCPUs (AMD EPYC, Intel Xeon).", "levels of the glass in our DFT code, once with HSE06 and twice with dielectric-dependent PBE0, 6 runs (111 atoms): 330 to 728 s each on 16 vCPUs (AMD EPYC, Intel Xeon).", "melt and quench of the insulator on the channel with PET-MAD, 10 runs (282 atoms): 537 to 2,251 s each on 16 vCPUs (AMD EPYC, Intel Xeon).", "r²SCAN relaxation of the stack in our DFT code, 10 runs (378 atoms): 231 to 531 s each on 16 vCPUs (Intel Xeon)."]}